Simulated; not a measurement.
{"formula": "Hf4GeP", "space_group": "P4/mcc", "property": "optical response and colour of a metal", "method": {"name": "r²SCAN", "program": "dft", "known_error": "In our tests on 21 metals, its reflectance near 633 nm missed the measured one by 4 percentage points in the median, but by 19 to 28 in copper, TiN and AuAl₂, and in an earlier test by 38 in VN."}, "notes": ["The spectrum is that of independent particles, without local fields or spin–orbit coupling. The free electrons' damping isn't calculated, but taken as 0.1 eV. The transitions between bands are smeared by 0.1 eV, and their lifetimes, which would smooth peaks and dips, are left out.", "A reflectance is a flat surface's at normal incidence, and the colour is that of its mirror reflection in daylight. They and ε are means over polarisations. The film is free-standing and has that mean ε, and the sunlight is AM1.5G. The sphere is far smaller than the wavelength, and a value for a range is a mean over photon energy.", "The lowest plasmon is taken as the first energy at which ε₁ rises through zero with an ε₂ under 2, or under 5 if that zero is sharp. The strongest peak of energy loss can lie far higher. Over 8 eV ε₁ often grazes zero, so the plasmon can be many eV wide, and another zero could have counted. Its energy hasn't been tested against measurement."], "values": {"unscreened_plasma_energy_of_free_electrons_eV": 3.79, "least_unscreened_plasma_energy_over_polarisations_eV": 2.24, "polarisation_of_plasmon_and_onset": "along c", "lowest_plasmon_eV": 18.97, "interband_onset_eV": null, "reflectance_percent": {"450 nm": 46, "550 nm": 50, "633 nm": 53, "650 nm": 53}, "permittivity_at_633_nm": {"ε1": 4.0, "ε2": 22}, "interband_ε2": {"0.5 eV": 48, "0.75 eV": 28, "1 eV": 24, "1.25 eV": 23, "1.5 eV": 22, "2 eV": 21, "3 eV": 14, "5 eV": 10}, "colour_CIELAB": {"L*": 76, "a*": 1, "b*": 5, "C*": 5}, "sunlight_absorbed_by_an_opaque_piece_percent": 46, "daylight_through_a_10_nm_film_percent": 24, "width_of_hyperbolic_range_eV": 0.0, "absorption_of_a_small_sphere_in_water_um2_per_um3": {"400 to 700 nm": 14, "700 to 1350 nm": 4.6}, "mean_interband_ε2_from_800_to_2500_nm": 26}, "structure": {"cell": {"a": 6.46, "c": 5.291}, "sites": [["Hf", "8m", 0.1637, 0.3473, 0], ["Ge", "2a", 0, 0, 0.25], ["P", "2c", 0.5, 0.5, 0.25]], "relaxed_in": "r²SCAN", "starting_structure": "a calculated one from the Alexandria database"}, "ground_state": {"method": "r²SCAN", "program": "dft", "energy_above_hull_meV_per_atom": 15, "magnetic_order": "none"}, "notes_on_the_results": {"notes": ["The free electrons' plasma energy is 3.79 eV (2.2 across c and 5.7 along c). The plasmon is given for light polarised along c, where the crystal conducts best. That polarisation's ε₁ first rises through zero at 2.48 eV, but with an ε₂ of 14 that is too damped to count as a plasmon. The lowest zero that is sharp, or has little loss, is the plasmon at 18.97 eV.", "For light polarised along c, the ε₂ of the transitions between bands is already over 1 at 0.3 eV, the lowest energy that is looked at, so no onset is given. A clear window, in which it stays under 1 just above the plasmon, is looked for only where the plasmon lies under 5 eV.", "At 633 nm, by axis, ε is 7.3 + 24i across c and −2.4 + 16i along c.", "The absorption of a small sphere of it in water has no strong, clear peak between 0.5 and 5 eV, but rises to 44 μm² per μm³ by 5 eV. The sphere's plasmon needs ε₁ near −3.5 and a small ε₂.", "From 0.36 eV to 2.48 eV, ε₁ is negative for one polarisation and positive for another, and that is the widest of several such stretches. But to count as hyperbolic it has to be larger in size than ε₂ in both, and no such range is 0.05 eV wide. Within that stretch it comes nearest at 1.00 eV, where ε is 17 + 24i across c and −28 + 27i along c."]}, "run_times": {"this_property": ["r²SCAN single point with independent-particle optics (12 atoms, 256 k-points, 231 bands, k·p interpolation between the k-points): 3.0 min on 4 vCPUs (AMD EPYC)."]}}